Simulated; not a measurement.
{"formula": "BiGeTeO6", "space_group": "P-31c", "property": "relaxed structure and formation energy", "method": {"name": "r²SCAN", "program": "dft", "known_error": "On oxides and halides in our tests, it missed measured formation enthalpies by 0.07 eV per atom and volumes by 1% on average. Its competing phases and elements may have used any of our builds. Put on one zero, their energies agreed within 0.13 meV per atom in nine of ten, but about one magnetic run in fifty ended in another state."}, "notes": ["A learned potential took the relaxation's first steps, and DFT finished it. No distortion of lower symmetry was looked for, except any that an order of spins or orbitals brings, so the crystal may be unstable against one.", "The values with spin–orbit coupling rest on a further run, with no atom moved and the spins started along c. All the others leave it out. In our tests on four compounds of Pb, formation energies lay 0.12 eV per atom below measured enthalpies on average without the coupling, and 0.03 below with it.", "Without spin–orbit coupling, which lowers free atoms of Tl, Pb, Bi and Po, the cohesive energy is too high.", "Our list of phases has no other structure of this formula, so none was compared.", "r²SCAN can choose the wrong magnetic order, or give one to a crystal that really has none."], "caution": "Some of these results are doubtful; see the notes after them.", "structure": {"cell": {"a": 5.235, "c": 10.003}, "sites": [["Bi", "2b", 0, 0, 0], ["Ge", "2c", "1/3", "2/3", 0.25], ["Te", "2d", "2/3", "1/3", 0.25], ["O", "12i", 0.0214, 0.3797, 0.1421]], "relaxed_in": "r²SCAN", "before_relaxation": {"source": "a calculated one from the Alexandria database", "space_group": "P-31c", "cell": {"a": 5.293, "c": 10.103}, "sites": [["Bi", "2b", 0, 0, 0], ["Ge", "2c", "1/3", "2/3", 0.25], ["Te", "2d", "2/3", "1/3", 0.25], ["O", "12i", 0.0196, 0.3785, 0.1415]]}}, "values": {"formation_energy_eV_per_atom": -1.273, "energy_above_hull_meV_per_atom": 152, "cohesive_energy_eV_per_atom": 4.1, "band_gap_eV": 0.29, "gap_is_direct": false, "least_direct_gap_eV": 0.51, "density_g_per_cm3": 7.07, "volume_Å3_per_atom": 13.19, "magnetic_order": "antiferromagnetic", "kind_of_order_is_decided_in_this_method": true, "net_moment_μB_per_formula_unit": 0.0, "formation_energy_with_spin_orbit_eV_per_atom": -1.207, "band_gap_with_spin_orbit_eV": 0.2, "dimensions_of_bonding": 3, "is_polar": false, "nearest_neighbours_Å": {"Ge–O": 1.91, "Te–O": 2.05, "Bi–O": 2.4}, "neighbours": {"Bi": "6 O at 2.40 Å [BiO₆ octahedron]", "Ge": "6 O at 1.91 Å [GeO₆ octahedron, angles 84 to 94°]", "Te": "6 O at 2.05 Å [TeO₆ octahedron, angles 77 to 95°]", "O": "1 Ge at 1.91 Å, 1 Te at 2.05 Å (Ge–O–Te 99°) and 1 Bi at 2.40 Å"}, "shortest_distances_of_other_pairs_Å": {"Bi–Ge": 3.92}, "lowest_mixture_of_other_formulas": [{"formula": "BiTeO4", "space_group": "Cc", "share_of_atoms": 0.667, "formation_energy_eV_per_atom": -1.229, "structure_is_from": "the Materials Project"}, {"formula": "GeO2", "space_group": "P4_2/mnm", "share_of_atoms": 0.333, "formation_energy_eV_per_atom": -1.818, "structure_is_from": "the Materials Project"}], "energy_above_that_mixture_meV_per_atom": 152}, "notes_on_the_results": {"notes": ["The hull is built from a list of measured and predicted phases of these elements, in the same method. Most of those were relaxed by a learned potential and then loosely by DFT, which in a few left the potential's cell as it was. Unlike the crystal, the competing phases and elements weren't searched for opposed orders of spins that no one atom holds, which could lower some of them.", "Through its 6 O, Bi shares corners with 6 Ge and 6 Te. Through its 6 O, Ge shares edges with 3 Te, and corners with 6 Bi. Through its 6 O, Te shares edges with 3 Ge, and corners with 6 Bi.", "The formation energy is relative to rhombohedral Bi, diamond Ge, trigonal Te and O₂ molecules.", "Each spin is spread over several atoms or lies between them. The spin density's absolute value adds up to 1.00 μB per formula unit, and the moments within atomic spheres, without their signs, to 0.76. The state that counts as parallel spins has a net moment of 0.96 μB per formula unit.", "The band gap is indirect, from a point near k = (0.18, 0.18, 0.23) to A. The least direct gap lies at A. Here k is in the reciprocal axes of the conventional cell.", "Spin–orbit coupling changes the gap by at most a third, and on average narrows the direct gaps by under a third of the least one, so the bands are taken not to be inverted by it.", "In r²SCAN, a gap as narrow as this crystal's is often half the real one, or less."]}, "run_times": {"relaxation_and_ground_state": ["The learned potential PET-MAD, first guess at the structure, which DFT may not use (18 atoms): 11 s on 4 vCPUs (Intel Xeon).", "r²SCAN single point, 7 runs (18 atoms): from 8 s (75 k-points, light settings) to 22 s (75 k-points, spin-polarised, light settings) on 4 vCPUs (AMD EPYC), summing to 1.7 min.", "r²SCAN single point, 5 runs: from 11 s (36 atoms, 48 k-points, spin-polarised, light settings) to 16 s (18 atoms, 500 k-points, spin-polarised) on 16 vCPUs (AMD EPYC), summing to 68 s.", "r²SCAN relaxation, 2 runs (18 atoms, 196 k-points, 5 steps): 9 s and 14 s (spin-polarised) on 16 vCPUs (AMD EPYC).", "r²SCAN single point, 13 runs (spin-polarised): from 14 s (18 atoms, 75 k-points, light settings) to 4.0 min (18 atoms, 500 k-points) on 4 vCPUs (Intel Xeon), summing to 16 min.", "r²SCAN single point, 3 runs (36 atoms, spin-polarised): from 84 s (300 k-points) to 4.2 min (250 k-points) on 16 vCPUs (Intel Xeon), summing to 7.8 min.", "r²SCAN single point with band energies, 4 runs (18 atoms, spin-polarised): from 63 s (75 k-points, bands at 11 k-points) to 3.3 min (500 k-points, bands at 74 k-points) on 4 vCPUs (Intel Xeon), summing to 8.6 min.", "r²SCAN+SOC single point with band energies (18 atoms, 75 k-points, bands at 11 k-points): 5.4 min on 4 vCPUs (Intel Xeon).", "r²SCAN+SOC single point with band energies (18 atoms, 75 k-points, with a search for the band edges over many further k-points): 11 min on 16 vCPUs (Intel Xeon).", "Together these used 7.6 vCPU-hours."]}}